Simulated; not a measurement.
{"formula": "CsSnS3", "space_group": "P-1", "property": "phonon spectrum", "method": {"name": "harmonic phonons by finite displacements in r²SCAN+rVV10", "program": "The DFT code for the forces and phonopy 4.13 for the interpolation, with our own scripts for the force constants and sums", "known_error": "In our tests of r²SCAN on insulators without moments, the highest optical frequency at Γ, without any longitudinal shift, was typically 1.3% from the measured one (91 crystals) and the entropy at 298 K 1.2% (62), with nine in ten within about 6 and 4%, but one soft polar mode was 30% too low."}, "notes": ["The force constants are from frozen waves at 8 distinct wavevectors, on a superlattice that is at least 13 Å across.", "The LO–TO splitting is from Born charges and ε∞ found by perturbation theory with r²SCAN.", "The sums over the modes are given whether or not the crystal survives to each temperature, and leave out anharmonicity and thermal expansion.", "An instability between the calculated wavevectors could be missed, as could a weak one to a uniform strain.", "The Debye temperature is that of a Debye spectrum with the same mean frequency, and can lie far from the usual one, which rests on the sound waves.", "The dispersion's lines are in the reciprocal axes of the conventional cell, and run from Γ up to the wave that doubles the primitive cell. A point with * is interpolated, which is least sure for the lowest branches, and can make a real mode imaginary. At ζ = 0 the longitudinal modes have their shift for that direction.", "Wavevectors q are in the reciprocal axes of the conventional cell.", "The values leave out spin–orbit coupling.", "The remaining notes are on the crystal's structure and ground state.", "The gap in r²SCAN+rVV10 is typically 20 to 30% too narrow, by our tests."], "values": {"has_imaginary_modes": false, "highest_frequency_cm-1": 470, "optical_frequencies_at_gamma_cm-1": [46, 51, 58, 62, 66, 74, 83, 102, 104, 111, 126, 130, 146, 153, 160, 174, 229, 232, 257, 288, 291, 321, 330, 340, 344, 362, 470], "frequencies_at_zone_boundary_cm-1": {"q = (0, 1/2, 0)": [13, 33, 39, 40, 53, 56, 57, 67, 69, 79, 102, 106, 115, 127, 130, 144, 153, 160, 176, 229, 237, 256, 288, 291, 321, 330, 342, 357, 362, 470], "q = (0, 1/2, 1/2)": [24, 33, 36, 49, 50, 53, 60, 60, 74, 93, 96, 103, 108, 129, 135, 151, 154, 169, 171, 214, 235, 266, 287, 295, 317, 340, 344, 358, 360, 469], "q = (1/2, 0, 1/2)": [29, 42, 47, 48, 55, 56, 64, 70, 74, 94, 101, 111, 117, 121, 124, 137, 155, 166, 168, 237, 257, 276, 283, 299, 324, 330, 338, 356, 359, 469], "q = (0, 0, 1/2)": [29, 31, 33, 38, 59, 60, 63, 68, 73, 91, 94, 101, 106, 131, 133, 151, 154, 168, 170, 213, 235, 267, 289, 297, 317, 340, 347, 353, 359, 469], "q = (1/2, 0, 0)": [31, 38, 40, 49, 53, 57, 60, 68, 76, 91, 99, 109, 117, 122, 124, 139, 157, 163, 164, 253, 268, 271, 275, 295, 324, 328, 346, 347, 359, 470], "q = (1/2, 1/2, 0)": [36, 36, 42, 46, 52, 56, 63, 72, 74, 91, 92, 112, 117, 122, 123, 140, 157, 163, 168, 253, 263, 267, 274, 292, 326, 326, 348, 352, 361, 470], "q = (1/2, 1/2, 1/2)": [36, 38, 40, 51, 54, 58, 61, 69, 69, 100, 103, 107, 115, 123, 124, 137, 158, 167, 167, 236, 258, 271, 278, 297, 325, 334, 338, 354, 359, 469]}, "dispersion_cm-1": {"(ζ, 0, 0)": {"ζ = 0": [0, 0, 0, 46, 51, 58, 62, 66, 76, 83, 102, 104, 111, 126, 130, 152, 158, 160, 174, 229, 253, 285, 291, 297, 325, 330, 341, 344, 362, 470], "ζ = 1/4*": [20, 30, 42, 49, 51, 61, 63, 69, 74, 81, 97, 102, 110, 125, 134, 145, 158, 163, 166, 240, 257, 279, 287, 296, 325, 328, 342, 346, 361, 470], "ζ = 1/2": [31, 38, 40, 49, 53, 57, 60, 68, 76, 91, 99, 109, 117, 122, 124, 139, 157, 163, 164, 253, 268, 271, 275, 295, 324, 328, 346, 347, 359, 470]}, "(0, ζ, 0)": {"ζ = 0": [0, 0, 0, 46, 52, 58, 62, 67, 81, 83, 103, 104, 111, 128, 130, 146, 155, 160, 174, 229, 237, 258, 288, 291, 321, 330, 341, 359, 362, 470], "ζ = 1/4*": [8, 20, 32, 43, 50, 55, 60, 67, 78, 81, 101, 106, 113, 128, 130, 145, 154, 160, 175, 229, 237, 257, 288, 291, 321, 330, 341, 358, 362, 470], "ζ = 1/2": [13, 33, 39, 40, 53, 56, 57, 67, 69, 79, 102, 106, 115, 127, 130, 144, 153, 160, 176, 229, 237, 256, 288, 291, 321, 330, 342, 357, 362, 470]}, "(0, 0, ζ)": {"ζ = 0": [0, 0, 0, 46, 53, 58, 62, 66, 78, 83, 102, 104, 111, 126, 130, 146, 160, 166, 174, 229, 236, 257, 291, 295, 330, 332, 341, 352, 362, 470], "ζ = 1/4*": [14, 23, 38, 42, 52, 56, 62, 69, 76, 79, 98, 104, 119, 121, 135, 146, 157, 168, 172, 220, 236, 263, 290, 295, 320, 339, 343, 352, 361, 469], "ζ = 1/2": [29, 31, 33, 38, 59, 60, 63, 68, 73, 91, 94, 101, 106, 131, 133, 151, 154, 168, 170, 213, 235, 267, 289, 297, 317, 340, 347, 353, 359, 469]}}, "density_of_states": {"bin_width_cm-1": 25, "percent_of_modes": [2, 12, 15, 7, 9, 8, 10, 0, 1, 4, 5, 7, 3, 8, 6, 0, 0, 0, 3]}, "mean_frequency_cm-1": 175, "mean_frequency_by_element_cm-1": {"Cs": 55, "Sn": 143, "S": 226}, "debye_temperature_of_the_mean_frequency_K": 336, "widest_gap_cm-1": 102, "branch_groups": [{"branches": 19, "range_cm-1": [0, 176], "kinetic_energy_percent": {"S": 44, "Cs": 32, "Sn": 25}}, {"branches": 5, "range_cm-1": [213, 302], "kinetic_energy_percent": {"S": 89, "Sn": 11}}, {"branches": 5, "range_cm-1": [317, 367], "kinetic_energy_percent": {"S": 85, "Sn": 15}}, {"branches": 1, "range_cm-1": [469, 470], "kinetic_energy_percent": {"S": 100}}], "zero_point_energy_meV_per_atom": 32.6, "vibrational_free_energy_meV_per_atom": {"50 K": 31, "100 K": 25, "200 K": 2, "298 K": -31, "600 K": -177, "1000 K": -429}, "vibrational_entropy_J_per_K_mol_atoms": {"50 K": 6.9, "100 K": 15.6, "200 K": 28.4, "298 K": 37.2, "600 K": 53.9, "1000 K": 66.5}, "isochoric_heat_capacity_J_per_K_mol_atoms": {"50 K": 9.4, "100 K": 15.6, "200 K": 21.1, "298 K": 23.0, "600 K": 24.4, "1000 K": 24.7}, "isochoric_specific_heat_at_298_K_J_per_g_K": 0.33, "mean_on_site_force_constant_N_per_m": {"Cs": 28, "Sn": 213, "S": 122}, "rms_displacement_along_one_axis_at_298_K_Å": {"Cs": 0.18, "Sn": 0.138, "S": 0.157}, "rms_displacement_along_one_axis_at_0_K_Å": {"Cs": 0.052, "Sn": 0.041, "S": 0.06}, "rms_displacement_by_axis_at_298_K_Å": {"Cs": {"a": 0.156, "b": 0.193, "c": 0.2}, "Sn": {"a": 0.103, "b": 0.175, "c": 0.123}, "S": {"a": 0.129, "b": 0.195, "c": 0.152}}}, "structure": {"cell": {"a": 6.794, "b": 7.002, "c": 7.706, "alpha": 94.4, "beta": 115.46, "gamma": 109.41}, "sites": [["Cs", "2i", 0.2342, 0.1845, 0.3703], ["Sn", "2i", 0.2242, 0.5166, 0.9259], ["S", "2i", 0.1695, 0.6109, 0.6066], ["S", "2i", 0.2217, 0.6971, 0.2066], ["S", "2i", 0.3386, 0.2235, 0.9463]], "relaxed_in": "r²SCAN+rVV10", "starting_structure": "a calculated one from the Materials Project"}, "ground_state": {"method": "r²SCAN+rVV10", "program": "dft", "energy_above_hull_meV_per_atom": 0, "magnetic_order": "none"}, "notes_on_the_results": {"notes": ["The optical frequencies at Γ are without the shift of the longitudinal modes, which takes none above the highest.", "The zone's boundary is listed only where a wave doubles the cell. The softest mode there has 36% of its kinetic energy on Sn, 35% on Cs and 29% on S, and moves the atoms mostly along c."]}, "run_times": {"this_property": ["r²SCAN+rVV10 single point, 145 runs: from 8 s (10 atoms, 96 k-points) to 25 s (20 atoms, 48 k-points) on 16 vCPUs, summing to 37 min.", "r²SCAN DFPT permittivity and Born charges with their ground state (10 atoms, 48 k-points, further k-points of its own for the field's response): 22 s on 16 vCPUs (AMD EPYC).", "phonopy, phonon spectrum and thermal properties from given force constants (10 atoms): 3 s on 4 vCPUs (AMD EPYC).", "phonopy, phonon density of states from given force constants (10 atoms): 2 s on 4 vCPUs (AMD EPYC).", "phonopy, phonon dispersion from given force constants (10 atoms): 2 s on 4 vCPUs (AMD EPYC).", "Together these used 9.9 vCPU-hours."]}}